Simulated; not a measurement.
{"material": "amorphous SiO₂/largely crystalline HfO₂ with an oxide layer of 50% Ca and 50% La", "family": "dipole layers between amorphous silica and largely crystalline hafnia", "design": {"dopant": "Ca", "codopant": "La", "share": 50}, "added_cations_1e14_per_cm2": {"Ca": 3.63, "La": 3.63}, "method": "Learned potentials made this structure. NEP89 quenched the two films, and PET-MAD relaxed them, and then, with every mass set to 25 u, melted the middle of the stack at 5000 K, held it at 3200 K for 4.5 ps, cooled it to 1400 K in 9 ps and then to 100 K, and relaxed it. r²SCAN in our DFT code at 500 eV (PAW, Γ point, dipole correction) then relaxed it for up to 12 steps, towards 0.12 eV/Å. Atoms tagged 0 stayed where the potentials put them, and those tagged 2 moved as one body. The undoped stacks' and crystalline oxides' values were calculated beforehand in our DFT code, with the same PAW files. A threshold shift is the vacuum step of a blank, which is the same stack with a layer of HfO₂, less this stack's.", "check_against_measurements": {"summary": "This method missed its check against measured shifts twice. At first, against the stack with no layer, only three of La, Al, Y, Mg and Sc had the right sign, where four were asked. The blank was brought in after that, and Ti, Ta, Sr and three lanthanides were tried, the last with Y standing in for them in the melt. Differences between layers were then 0.32 V off (root mean square), where 0.25 was allowed and predicting no change gives 0.44. Against the blank, ten of the 11 shifts were too negative, and two of the three measured as positive weren't reproduced. The most negative shift was about twice the largest reported for it, and for the four new elements with negative measured shifts, differences were no better than predicting none. So the check supports a large change's direction, and not its size. Most measured doses are unknown, and two values are inferred from abstracts. The other elements, and the gap, thickness and energy, are unchecked.", "properties": {"threshold shift": {"bar": "missed, with differences between layers 0.32 V off, where 0.25 was allowed and predicting no change gives 0.44, and two of three measured positive shifts not reproduced", "least_change_taken_as_resolved": "0.75 V"}}}, "limits": "There is no silicon channel, gate metal or fixed charge, and the layer was put at the interface by hand. The potentials have no explicit long-range electrostatics. PET-MAD's energies favour large dipoles more than r²SCAN's do, so it probably exaggerates differences between layers. The slab's free faces can set its gap. The melt's height is fixed by an assumed volume for each oxide, which the added thickness mostly repeats.", "zero_of_the_shifts": "The blank only adds HfO₂ to HfO₂, which should shift nothing, yet its vacuum step lies 0.26 ± 0.05 V from that of the stack with no layer, for an unknown cause. So the zero of these shifts is unsure by about that much, and those from the blank were mostly more negative than the measured ones.", "cells": 127, "threshold_shift_V": {"mean": -0.722, "standard_error": 0.076}, "added_thickness_angstrom": {"mean": 2.471, "standard_error": 0.019}, "slab_gap_r2SCAN_plus_HSE06_opening_eV": {"mean": 4.967, "standard_error": 0.039}, "energy_per_cation_from_crystalline_oxide_eV": {"mean": -0.635, "standard_error": 0.028}, "single_cells_shifts_V": [1.16, -0.18, -0.09, -1.59, -0.77, -0.18, 0.21, -1.78, -1.1, -0.78, -1.27, -0.3, 0.27, -1.05, -0.39, -1.05, -3.07, -1.8, -0.27, -0.93, -0.61, 0.21, 0.49, -2.17, 1.13, 1.89, 0.52, -1.66, -1.37, -0.05, -0.09, -1.72, -0.98, 0.59, -0.23, -2.1, -1.58, -0.57, -1.09, -0.8, -0.03, -0.49, -0.02, -2.06, -2.21, 0.25, -1.22, 0.0, 0.13, -1.62, -0.12, -1.31, 0.13, 0.31, -0.63, 0.0, -1.57, -1.6, -0.42, -1.12, -0.82, -0.08, -0.36, -1.01, -2.4, -0.68, -0.04, -2.25, -2.19, -0.24, -0.62, 1.0, 0.59, -1.29, -0.07, -0.9, -1.02, -0.93, -1.12, -1.29, 0.18, -0.78, -2.19, -1.15, -0.18, -1.4, 0.14, -0.67, -0.21, 0.34, -1.06, 0.24, 0.49, 0.26, -0.86, -0.72, -0.13, -1.61, -1.31, -1.19, -2.36, -0.67, -1.83, -0.62, -0.39, -0.58, -1.01, -0.34, -1.19, -1.29, -0.56, -1.51, -0.44, -0.29, -1.47, -1.86, -0.65, -0.48, -0.98, -0.82, -1.06, -0.6, -0.47, -1.43, -1.64, 0.75, -1.59], "report": "Means over 127 cells, each ± its standard error. Of its oxygens, 57% also bind Si and 49% Hf. Its depths have a standard deviation of 2.3 Å.\nLa: effective coordination number 5.2, with La–O bonds of 2.42 Å. Of its oxygens, 49% also bind Si and 56% Hf. Its depths have a standard deviation of 1.9 Å.\nAgainst the stack with no layer, Si–O–Si bridges change by −2.5 ± 0.2 a cell, and oxygens on just one Si by +5.2 ± 0.4. Against the blank, whose HfO₂ itself opens about two bridges, they change by −0.5 ± 0.2 and +1.1 ± 0.3.\nThickness added to the stack with no layer: +2.47 ± 0.02 Å. The melt was held 2.54 Å taller, by an assumed 35.0 Å³ for each added cation with its oxygen, so this thickness mostly repeats an input.\nGap of the whole slab: 4.97 ± 0.04 eV, against 5.09 in the blank. It is r²SCAN's mean of 3.94 eV, plus the 1.03 eV that HSE06 adds in 4 of the cells.\nIn r²SCAN the highest filled state lies 94% on O, with 21% in the two unmelted outer layers. In r²SCAN the lowest empty state lies 48% on O, 30% on Hf, 12% on La, 7% on Si, with 54% in the two unmelted outer layers. A state's shares are as our DFT code divides it among the atoms, and another division would give other shares.\nEnergy to take in a cation from CaO (space group 225, relaxed in r²SCAN in VASP) and La₂O₃ (space group 164, relaxed in r²SCAN in VASP): −0.63 ± 0.03 eV. It includes what the fast quench leaves in the glass.\nr²SCAN's root mean square force on the melted atoms was 0.21 eV/Å before it relaxed them. The largest force left in a cell has a median of 0.10 eV/Å, and is at most 1.47.", "run_times": ["melt and quench of 2 cells with the learned potential PET-MAD, 64 runs (162 atoms): 2,109 to 5,651 s each on 4 vCPUs (AMD EPYC, Intel Xeon).", "r²SCAN relaxation in our DFT code, 128 runs (162 atoms): 99 to 1,797 s each on 16 vCPUs (AMD EPYC, Intel Xeon).", "HSE06 single point in our DFT code, 4 runs (162 atoms): 420 to 709 s each on 16 vCPUs (AMD EPYC)."]}